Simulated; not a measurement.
{"subject": "A step of wet etching: the Si–O bond of SiF₂–O in the ring SiF₂O(SiH₂O)₃, attacked in water by H₃PO₄, with 3 further water molecules", "context": "The cluster is a free molecule that stands for one site of SiO₂, with no lattice to hold it. The etchant is met in hot phosphoric acid. Clusters and etchants are crossed systematically, so this needn't be a workable etch, and one step's rate isn't a film's etch rate.", "cluster_smiles": "F[Si:1]1(F)O[SiH2]O[SiH2]O[SiH2][O:2]1", "etchant_smiles": "[OH:3]P(O)(O)=O", "numbered_atoms": "1 is the centre, 2 leaves it, and 3 or an atom like it attacks. Protons on N, O, S and halogens are free to move, so the names are of the starting forms.", "total_charge": 0, "method": {"search": "A learned potential (OrbMol-v2), with a correction for the solvent that we fitted to DFT, searched at random for the complexes, intermediates and saddles, with protons passing directly or by way of the other molecules. It kept only paths on which the named etchant breaks the named bond, though a water may bind the centre too, and which leave the cluster's other bonds whole. So an attack by another of the molecules, on another bond or on a capping group may be faster. Most of that search ran on a quicker network that we taught to copy the potential, which then refined the lowest. All structures are closed shells, so no path by way of radicals, or of the solid's own electrons and holes, was searched.", "structures_and_vibrations": "B3LYP-D4 in PySCF, in a C-PCM continuum of water with SMD's radii (but at least 2 Å for metals), then converged the lowest candidates, followed each saddle downhill to both its ends by relaxations in short steps, and gave the vibrations, by differences of its forces. Its basis is def2-SVP on H to F, and def2-TZVP on heavier atoms without the main groups' f functions, with diffuse functions on N, chalcogens and halogens. Every structure, vibration and energy here is from DFT or beyond. ", "energies": "Final energies are single points by PySCF, in the def2-TZVPD basis with density fitting, in SMD's continuum of water at 25 °C, with SMD18's radii for Br and I and at least 2 Å for each metal. Elements past Kr have def2's scalar-relativistic core potentials, and there is no other relativity, no spin–orbit coupling and no counterpoise correction. The second continuum is C-PCM, with 1.2 times the van der Waals radii (1.32 Å for H, and at least 2.4 Å for metals) and no surface tensions. The values in a vacuum are on the same structures. There most ions with two or more negative charges don't bind their last electrons, which only the basis holds in. CCSD(T) is a composite estimate of its basis limit in a vacuum, with ωB97M-V's solvation energy added: Hartree–Fock in quadruple zeta, MP2's correlation extrapolated from triple and quadruple zeta (both by PySCF), and Psi4's DLPNO-CCSD(T) less its local MP2 in triple zeta, with its normal cut-offs, but for a tight one on pairs and looser ones on triples. The bases are jun-cc-pV(n+d)Z for H, B to F and Al to Cl, cc-pwCVnZ for the d block, and aug-cc-pwCVnZ less its highest diffuse shell for the heavier p block, with core potentials from Cu on. The d block's outer cores and the heavier p block's d shells are correlated, and other cores are frozen. On 14 small reactions of ours, the local approximation was 0.014 eV (0.6% of their mean size) from canonical CCSD(T) on average, and at most 0.04 eV (3%), and bound every complex a little too weakly.", "charges_and_bond_orders": "Charges, Wiberg's bond orders (both in intrinsic atomic orbitals) and frontier levels are ωB97M-V's in SMD. Atoms are numbered by their lines in that point's own structure, and angles are in degrees.", "free_energies": "A free energy adds to each method's energy the zero-point and thermal terms of a rigid rotor and harmonic oscillator, with Grimme's free-rotor entropy for soft modes, at 1 mol/L. Each state is the lowest arrangement that was found for it, with no symmetry number or entropy of conformers, so values are for one bond. Changes of conformer and of hydrogen bonds, the moves of protons away from an intermediate's centre or within the reactants' and products' complexes, and a metal's uptake of water are all taken to be fast.", "barriers_and_rates": "The barrier is the largest rise in free energy along the path, from the separate reactants, their complex, or any intermediate that is reached before that rise's top. B3LYP-D4, with estimated thermal terms, judges which minima off the path are so reached. But where such a minimum seemed deep enough to raise the barrier, and its way in lay within about 30 kJ/mol of that top, ωB97M-V at 25 °C settles it for all methods. Every method's barrier is along the path that is lowest by ωB97M-V, which needn't be its own lowest. Rates are Eyring's, with no tunnelling or recrossing. The continuum is that of pure water at 25 °C at every temperature, which is a rough stand-in for a hot or concentrated bath, and its own entropy is counted in the energy. Bringing molecules together costs a gas's entropy here, so a barrier from the separate reactants probably grows too fast with temperature, by roughly 15 kJ/mol in 100 K, and these rates give no reliable activation energy."}, "known_errors": "These calculations missed their check against measurements, in every method. On 31 measured rates of molecules in water, ωB97M-V's barriers are 13 kJ/mol (17%) off on average, which is over a hundredfold in rate. It orders 49 of 53 clearly different pairs of molecules' rates rightly, but its differences are about as far off as the measured ones are large. Against 19 etch rates of Si, Ge and their compounds, each taken as one site's barrier, it's 27 kJ/mol (30%) off, and orders only 16 of 21 clear pairs rightly, so it doesn't predict selectivities. Its 22 activation energies are 30 kJ/mol (51%) too low on average. No molecule tested an oxidation, fluoride's attack on Si, or any bond of Si or Ge but Si–O, and nothing tested HfO₂, ZrO₂, a low-k film or any III–V compound but AlN. For Si–O bonds, ωB97M-V's barriers are 13 kJ/mol (19%) too high on average for four methylsiloxanes with H₃O⁺ and OH⁻, but 30 (30%) too low against six etch rates of silica. In our own tests, three new searches in place of the one, with an earlier and less thorough way of following them up, moved 102 barriers by 4 kJ/mol (6%) on average, 13 of them by over 10, and by at most 26. Converging and vibrating the structures again in a triple-zeta basis on every atom moved 21 smaller cases' barriers by 1.2 kJ/mol (1.4%) on average, and by at most 4. The forces leave out the grid's response. Adding it, on a finer grid, moved 34 structures' free energies by 0.3 kJ/mol on average (0.4% of a typical barrier), and by at most 3.", "separate_reactants": {"about": "The zero of every level is the cluster alone at 1 mol/L, and the etchant together with its waters at 1 mol/L, each in the continuum.", "cluster": {"centre": "Si2", "centre's_charge": 2.09, "centre's_neighbours": [{"atoms": "Si2–O10", "group": "O(Si), which leaves", "length_ang": 1.593, "bond_order": 0.77, "charge": -1.02, "hydrogen_bonds_accepted": 0}, {"atoms": "Si2–F1", "group": "F", "length_ang": 1.594, "bond_order": 0.65, "charge": -0.57, "hydrogen_bonds_accepted": 0, "angle_from_the_leaving_atom": 110}, {"atoms": "Si2–F3", "group": "F", "length_ang": 1.594, "bond_order": 0.65, "charge": -0.57, "hydrogen_bonds_accepted": 0, "angle_from_the_leaving_atom": 109}, {"atoms": "Si2–O4", "group": "O(Si)", "length_ang": 1.593, "bond_order": 0.77, "charge": -1.02, "hydrogen_bonds_accepted": 0, "angle_from_the_leaving_atom": 115}], "highest_filled_eV": -10.868, "lowest_empty_eV": 0.735, "imaginary_modes_counted_as_real_per_cm": ["10i"]}, "etchant_with_its_waters": {"molecules": "H₃PO₄ + 3 H₂O", "highest_filled_eV": -11.023, "imaginary_modes_counted_as_real_per_cm": ["14i"]}}, "mechanism": "associative: the centre takes a new group, and the bond breaks afterwards", "lowest_path_found": [{"point": "the reactants' complex", "molecules": "Si₄H₆O₄F₂ + H₃PO₄ + 3 H₂O", "free_energy_at_25_C_kJ_per_mol": {"ωB97M-V": 14.6, "PBE0-D3(BJ)": 20.3, "r²SCAN-D4": 15.8, "LC-ωPBE-D3(BJ)": 16.6, "ωB97M-V in C-PCM": 19.3}, "energy_without_thermal_terms_by_ωB97M-V_kJ_per_mol": -56.4, "centre": "Si2", "centre's_charge": 2.05, "centre's_neighbours": [{"atoms": "Si2–O10", "group": "O(Si), which leaves", "length_ang": 1.598, "bond_order": 0.77, "charge": -1.01, "hydrogen_bonds_accepted": 0}, {"atoms": "Si2–F1", "group": "F", "length_ang": 1.602, "bond_order": 0.63, "charge": -0.56, "hydrogen_bonds_accepted": 1, "angle_from_the_leaving_atom": 113}, {"atoms": "Si2–F3", "group": "F", "length_ang": 1.605, "bond_order": 0.63, "charge": -0.58, "hydrogen_bonds_accepted": 0, "angle_from_the_leaving_atom": 105}, {"atoms": "Si2–O4", "group": "O(Si)", "length_ang": 1.598, "bond_order": 0.77, "charge": -1.01, "hydrogen_bonds_accepted": 0, "angle_from_the_leaving_atom": 118}]}, {"point": "saddle 1", "what": "Between the two ends of its descents, Si2–O11 forms.", "unstable_mode_per_cm": "113i", "that_mode_mostly_changes": ["Si2–O11"], "free_energy_at_25_C_kJ_per_mol": {"ωB97M-V": 19.3, "PBE0-D3(BJ)": 25.9, "r²SCAN-D4": 21.6, "LC-ωPBE-D3(BJ)": 20.8, "ωB97M-V in C-PCM": 25.3}, "energy_without_thermal_terms_by_ωB97M-V_kJ_per_mol": -51.7, "centre": "Si2", "centre's_charge": 2.0, "centre's_neighbours": [{"atoms": "Si2–O10", "group": "O(Si), which leaves", "length_ang": 1.618, "bond_order": 0.74, "charge": -1.01, "hydrogen_bonds_accepted": 0}, {"atoms": "Si2–F1", "group": "F", "length_ang": 1.614, "bond_order": 0.62, "charge": -0.57, "hydrogen_bonds_accepted": 0, "angle_from_the_leaving_atom": 118}, {"atoms": "Si2–F3", "group": "F", "length_ang": 1.638, "bond_order": 0.58, "charge": -0.61, "hydrogen_bonds_accepted": 0, "angle_from_the_leaving_atom": 98}, {"atoms": "Si2–O4", "group": "O(Si)", "length_ang": 1.619, "bond_order": 0.73, "charge": -1.01, "hydrogen_bonds_accepted": 0, "angle_from_the_leaving_atom": 120}, {"atoms": "Si2–O11", "group": "O(P)", "length_ang": 2.208, "bond_order": 0.23, "charge": -0.98, "hydrogen_bonds_accepted": 0, "angle_from_the_leaving_atom": 83}]}, {"point": "intermediate 1", "what": "an adduct", "molecules": "Si₄H₉PO₈F₂ + 3 H₂O", "free_energy_at_25_C_kJ_per_mol": {"ωB97M-V": 16.3, "PBE0-D3(BJ)": 19.2, "r²SCAN-D4": 15.9, "LC-ωPBE-D3(BJ)": 14.0, "ωB97M-V in C-PCM": 24.3}, "energy_without_thermal_terms_by_ωB97M-V_kJ_per_mol": -51.7, "centre": "Si2", "centre's_charge": 1.97, "centre's_neighbours": [{"atoms": "Si2–O10", "group": "O(Si), which leaves", "length_ang": 1.64, "bond_order": 0.7, "charge": -1.02, "hydrogen_bonds_accepted": 0}, {"atoms": "Si2–F1", "group": "F", "length_ang": 1.638, "bond_order": 0.59, "charge": -0.58, "hydrogen_bonds_accepted": 1, "angle_from_the_leaving_atom": 121}, {"atoms": "Si2–F3", "group": "F", "length_ang": 1.671, "bond_order": 0.54, "charge": -0.63, "hydrogen_bonds_accepted": 0, "angle_from_the_leaving_atom": 94}, {"atoms": "Si2–O4", "group": "O(Si)", "length_ang": 1.643, "bond_order": 0.7, "charge": -1.02, "hydrogen_bonds_accepted": 0, "angle_from_the_leaving_atom": 120}, {"atoms": "Si2–O11", "group": "O(P)", "length_ang": 1.91, "bond_order": 0.39, "charge": -0.96, "hydrogen_bonds_accepted": 0, "angle_from_the_leaving_atom": 88}], "imaginary_modes_counted_as_real_per_cm": ["28i"]}, {"point": "saddle 2", "what": "Between the two ends of its descents, H25 moves from O18 to O10.", "unstable_mode_per_cm": "532i", "that_mode_mostly_changes": ["O18–H25", "O10–H25"], "free_energy_at_25_C_kJ_per_mol": {"ωB97M-V": 51.2, "PBE0-D3(BJ)": 47.9, "r²SCAN-D4": 41.9, "LC-ωPBE-D3(BJ)": 44.8, "ωB97M-V in C-PCM": 57.4}, "energy_without_thermal_terms_by_ωB97M-V_kJ_per_mol": -20.2, "note": "By ωB97M-V, with the thermal terms, it lies under a neighbouring minimum, and so is no barrier from that side.", "centre": "Si2", "centre's_charge": 1.98, "centre's_neighbours": [{"atoms": "Si2–O10", "group": "OH(Si), which leaves", "length_ang": 1.844, "bond_order": 0.45, "charge": -0.9, "hydrogen_bonds_accepted": 0}, {"atoms": "Si2–F1", "group": "F", "length_ang": 1.619, "bond_order": 0.62, "charge": -0.58, "hydrogen_bonds_accepted": 0, "angle_from_the_leaving_atom": 89}, {"atoms": "Si2–F3", "group": "F", "length_ang": 1.698, "bond_order": 0.52, "charge": -0.61, "hydrogen_bonds_accepted": 1, "angle_from_the_leaving_atom": 179}, {"atoms": "Si2–O4", "group": "O(Si)", "length_ang": 1.636, "bond_order": 0.69, "charge": -1.01, "hydrogen_bonds_accepted": 0, "angle_from_the_leaving_atom": 88}, {"atoms": "Si2–O11", "group": "O(P)", "length_ang": 1.664, "bond_order": 0.63, "charge": -0.97, "hydrogen_bonds_accepted": 0, "angle_from_the_leaving_atom": 89}], "other_changing_bonds": [{"atoms": "O10–H25", "length_ang": 1.188, "bond_order": 0.43}, {"atoms": "O18–H25", "length_ang": 1.233, "bond_order": 0.4}], "other_imaginary_modes_counted_as_real_per_cm": ["31i"]}, {"point": "intermediate 2", "what": "an adduct", "molecules": "Si₄H₉PO₈F₂ + 3 H₂O", "free_energy_at_25_C_kJ_per_mol": {"ωB97M-V": 52.6, "PBE0-D3(BJ)": 52.0, "r²SCAN-D4": 47.8, "LC-ωPBE-D3(BJ)": 48.4, "ωB97M-V in C-PCM": 57.2}, "energy_without_thermal_terms_by_ωB97M-V_kJ_per_mol": -23.7, "centre": "Si2", "centre's_charge": 1.99, "centre's_neighbours": [{"atoms": "Si2–O10", "group": "OH(Si), which leaves", "length_ang": 1.903, "bond_order": 0.4, "charge": -0.85, "hydrogen_bonds_accepted": 0}, {"atoms": "Si2–F1", "group": "F", "length_ang": 1.613, "bond_order": 0.63, "charge": -0.58, "hydrogen_bonds_accepted": 0, "angle_from_the_leaving_atom": 87}, {"atoms": "Si2–F3", "group": "F", "length_ang": 1.684, "bond_order": 0.53, "charge": -0.6, "hydrogen_bonds_accepted": 1, "angle_from_the_leaving_atom": 179}, {"atoms": "Si2–O4", "group": "O(Si)", "length_ang": 1.628, "bond_order": 0.7, "charge": -1.01, "hydrogen_bonds_accepted": 0, "angle_from_the_leaving_atom": 86}, {"atoms": "Si2–O11", "group": "O(P)", "length_ang": 1.655, "bond_order": 0.65, "charge": -0.97, "hydrogen_bonds_accepted": 0, "angle_from_the_leaving_atom": 88}]}, {"point": "saddle 3", "what": "Between the two ends of its descents, Si2–O10 breaks.", "unstable_mode_per_cm": "149i", "that_mode_mostly_changes": ["Si2–O10"], "free_energy_at_25_C_kJ_per_mol": {"ωB97M-V": 58.1, "PBE0-D3(BJ)": 59.5, "r²SCAN-D4": 55.6, "LC-ωPBE-D3(BJ)": 58.3, "ωB97M-V in C-PCM": 63.2}, "energy_without_thermal_terms_by_ωB97M-V_kJ_per_mol": -16.5, "centre": "Si2", "centre's_charge": 2.03, "centre's_neighbours": [{"atoms": "Si2–O10", "group": "OH(Si), which leaves", "length_ang": 2.317, "bond_order": 0.2, "charge": -0.87, "hydrogen_bonds_accepted": 0}, {"atoms": "Si2–F1", "group": "F", "length_ang": 1.592, "bond_order": 0.66, "charge": -0.56, "hydrogen_bonds_accepted": 0, "angle_from_the_leaving_atom": 80}, {"atoms": "Si2–F3", "group": "F", "length_ang": 1.637, "bond_order": 0.58, "charge": -0.59, "hydrogen_bonds_accepted": 1, "angle_from_the_leaving_atom": 177}, {"atoms": "Si2–O4", "group": "O(Si)", "length_ang": 1.602, "bond_order": 0.75, "charge": -1.01, "hydrogen_bonds_accepted": 0, "angle_from_the_leaving_atom": 81}, {"atoms": "Si2–O11", "group": "O(P)", "length_ang": 1.626, "bond_order": 0.69, "charge": -0.97, "hydrogen_bonds_accepted": 0, "angle_from_the_leaving_atom": 81}]}, {"point": "the products' complex", "molecules": "Si₄H₉PO₈F₂ + 3 H₂O", "free_energy_at_25_C_kJ_per_mol": {"ωB97M-V": 37.7, "PBE0-D3(BJ)": 28.6, "r²SCAN-D4": 27.4, "LC-ωPBE-D3(BJ)": 32.7, "ωB97M-V in C-PCM": 44.5}, "energy_without_thermal_terms_by_ωB97M-V_kJ_per_mol": -28.9, "centre": "Si2", "centre's_charge": 2.08, "centre's_neighbours": [{"atoms": "Si2–O10", "group": "OH(Si), which leaves", "length_ang": 4.712, "bond_order": 0, "charge": -0.91, "hydrogen_bonds_accepted": 1}, {"atoms": "Si2–F1", "group": "F", "length_ang": 1.587, "bond_order": 0.66, "charge": -0.56, "hydrogen_bonds_accepted": 0}, {"atoms": "Si2–F3", "group": "F", "length_ang": 1.591, "bond_order": 0.65, "charge": -0.56, "hydrogen_bonds_accepted": 0}, {"atoms": "Si2–O4", "group": "O(Si)", "length_ang": 1.584, "bond_order": 0.79, "charge": -1.01, "hydrogen_bonds_accepted": 0}, {"atoms": "Si2–O13", "group": "O(P)", "length_ang": 1.614, "bond_order": 0.72, "charge": -0.97, "hydrogen_bonds_accepted": 0}]}], "barrier": {"at_25_C_kJ_per_mol": {"ωB97M-V": 58.1, "PBE0-D3(BJ)": 59.5, "r²SCAN-D4": 55.6, "LC-ωPBE-D3(BJ)": 58.3, "ωB97M-V in C-PCM": 63.2}, "range_over_the_methods_kJ_per_mol": 7.6, "that_range_as_percent_of_ωB97M-V's_barrier": 13, "by_ωB97M-V_it_runs": "from the separate reactants to saddle 3", "its_parts_by_ωB97M-V_kJ_per_mol": {"energy_in_a_vacuum": -87.6, "the_continuum": 71.1, "zero_point_energy": 9.4, "thermal_enthalpy": -3.6, "minus_T_times_entropy": 68.9}, "the_same_rise_by_the_structures'_B3LYP-D4_kJ_per_mol": 53.1}, "rates": [{"celsius": 25, "barrier_by_ωB97M-V_kJ_per_mol": 58.1, "log10_of_the_rate_per_second_with_1_mol_per_L_of_etchant": {"ωB97M-V": 2.6, "PBE0-D3(BJ)": 2.4, "r²SCAN-D4": 3.1, "LC-ωPBE-D3(BJ)": 2.6, "ωB97M-V in C-PCM": 1.7}, "log10_of_the_dilute_rate_constant_from_the_separate_reactants_by_ωB97M-V_L_per_mol_s": 2.6}, {"celsius": 80, "barrier_by_ωB97M-V_kJ_per_mol": 70.5, "log10_of_the_rate_per_second_with_1_mol_per_L_of_etchant": {"ωB97M-V": 2.4, "PBE0-D3(BJ)": 2.2, "r²SCAN-D4": 2.8, "LC-ωPBE-D3(BJ)": 2.4, "ωB97M-V in C-PCM": 1.7}}, {"celsius": 160, "barrier_by_ωB97M-V_kJ_per_mol": 88.3, "log10_of_the_rate_per_second_with_1_mol_per_L_of_etchant": {"ωB97M-V": 2.3, "PBE0-D3(BJ)": 2.2, "r²SCAN-D4": 2.6, "LC-ωPBE-D3(BJ)": 2.3, "ωB97M-V in C-PCM": 1.7}}], "another_path": {"mechanism": "associative: the centre takes a new group, and the bond breaks afterwards", "points": ["the reactants' complex", "saddle 1", "intermediate 1", {"point": "saddle 4", "what": "Between the two ends of its descents, Si2–O10 breaks, H26 moves from O13 to O10 and H27 moves from O16 to O14.", "unstable_mode_per_cm": "436i", "that_mode_mostly_changes": ["O13–H26", "O10–H26"], "free_energy_at_25_C_kJ_per_mol": {"ωB97M-V": 63.4, "PBE0-D3(BJ)": 53.6, "r²SCAN-D4": 50.2, "LC-ωPBE-D3(BJ)": 53.3, "ωB97M-V in C-PCM": 62.3}, "energy_without_thermal_terms_by_ωB97M-V_kJ_per_mol": 3.1, "centre": "Si2", "centre's_charge": 1.99, "centre's_neighbours": [{"atoms": "Si2–O10", "group": "OH(Si), which leaves", "length_ang": 1.938, "bond_order": 0.38, "charge": -0.89, "hydrogen_bonds_accepted": 1}, {"atoms": "Si2–F1", "group": "F", "length_ang": 1.659, "bond_order": 0.56, "charge": -0.62, "hydrogen_bonds_accepted": 0, "angle_from_the_leaving_atom": 175}, {"atoms": "Si2–F3", "group": "F", "length_ang": 1.619, "bond_order": 0.62, "charge": -0.58, "hydrogen_bonds_accepted": 0, "angle_from_the_leaving_atom": 85}, {"atoms": "Si2–O4", "group": "O(Si)", "length_ang": 1.633, "bond_order": 0.69, "charge": -1.01, "hydrogen_bonds_accepted": 0, "angle_from_the_leaving_atom": 89}, {"atoms": "Si2–O15", "group": "O(P)", "length_ang": 1.67, "bond_order": 0.65, "charge": -0.97, "hydrogen_bonds_accepted": 0, "angle_from_the_leaving_atom": 88}], "other_changing_bonds": [{"atoms": "O10–H26", "length_ang": 1.147, "bond_order": 0.47}, {"atoms": "O13–H26", "length_ang": 1.272, "bond_order": 0.35}, {"atoms": "O14–H27", "length_ang": 1.059, "bond_order": 0.59}, {"atoms": "O16–H27", "length_ang": 1.436, "bond_order": 0.24}]}, "the products' complex"], "barrier_at_25_C_kJ_per_mol": {"ωB97M-V": 63.4, "PBE0-D3(BJ)": 53.6, "r²SCAN-D4": 50.2, "LC-ωPBE-D3(BJ)": 53.3, "ωB97M-V in C-PCM": 62.3}}, "net_reaction": {"about": "That bond's reaction with the neutral reagent, between separate molecules in the continuum with no explicit water, each at 1 mol/L but for water, which is pure. Against eight measured equilibria, ωB97M-V's net reactions are 28 kJ/mol (109%) too favourable for the four in which HF replaces a borate's OH, and 6 (47%) off on average for the rest.", "smiles": "F[Si]1(F)O[SiH2]O[SiH2]O[SiH2]O1 + O=P(O)(O)O >> O=P(O)(O)O[Si](F)(F)O[SiH2]O[SiH2]O[SiH2]O", "free_energy_at_25_C_kJ_per_mol": {"ωB97M-V": 35.2, "PBE0-D3(BJ)": 32.3, "r²SCAN-D4": 32.5, "LC-ωPBE-D3(BJ)": 32.2, "CCSD(T)": 40.0, "ωB97M-V in C-PCM": 38.2}, "energy_without_thermal_terms_by_ωB97M-V_kJ_per_mol": -21.5}, "other_saddles_or_held_points": {"about": "These are the structures' own B3LYP-D4 energies, with no thermal terms, above the reactants' complex. None is on the paths above.", "list": [{"between": ["intermediate 1", "an adduct"], "is_a_saddle": true, "energy_kJ_per_mol": 27.1, "changing_bonds_ang": ["Si–O 2.42"]}, {"between": ["an adduct", "an adduct"], "is_a_saddle": true, "energy_kJ_per_mol": 33.6, "changing_bonds_ang": ["O–H 1.18", "O–H 1.23"]}, {"between": ["the products' complex", "an adduct"], "is_a_saddle": true, "energy_kJ_per_mol": 55.4, "changing_bonds_ang": ["Si–O 2.92"]}]}, "starts_in_the_search": 10616, "series": ["SiF₂ in a ring of O and SiH₂, in which what changes is the ring's size", "SiF₂–O in the ring SiF₂O(SiH₂O)₃ with each etchant"], "structures_ang": {"the separate cluster": ["F 0.216 1.779 -2.897", "Si 0.269 1.749 -1.304", "F 0.567 3.257 -0.882", "O -1.157 1.310 -0.744", "Si -2.205 0.443 0.187", "O -1.357 -0.577 1.136", "Si -0.278 -1.796 1.329", "O 1.046 -1.501 0.409", "Si 2.200 -0.486 -0.142", "O 1.479 0.828 -0.828", "H -3.086 -0.313 -0.723", "H -2.938 1.386 1.047", "H 0.104 -1.834 2.753", "H -0.870 -3.065 0.868", "H 3.033 -0.002 0.974", "H 2.976 -1.178 -1.184"], "the reactants' complex": ["F -0.814 -0.639 -2.668", "Si -1.997 0.071 -1.853", "F -3.080 0.320 -3.011", "O -2.695 -0.930 -0.821", "Si -2.694 -1.579 0.698", "O -2.499 -0.415 1.827", "Si -1.561 0.787 2.428", "O -1.351 1.987 1.332", "Si -0.866 2.436 -0.159", "O -1.599 1.526 -1.328", "O -0.102 -0.365 0.097", "P 1.208 -1.063 0.107", "O 2.185 -0.549 -1.026", "O 1.143 -2.608 -0.113", "O 1.970 -0.973 1.477", "O -0.356 -3.446 -2.056", "O 3.203 1.878 -0.641", "O 2.594 1.476 2.050", "H -4.048 -2.134 0.885", "H -1.674 -2.632 0.810", "H -2.323 1.381 3.546", "H -0.268 0.267 2.902", "H 0.593 2.373 -0.306", "H -1.359 3.810 -0.372", "H 0.105 -4.081 -2.626", "H 2.528 0.387 -0.923", "H 0.553 -2.934 -0.874", "H 2.816 1.782 1.141", "H -0.519 -2.670 -2.619", "H 2.758 2.605 -1.106", "H 4.141 1.950 -0.883", "H 1.823 2.001 2.317", "H 2.186 -0.020 1.767"], "saddle 1": ["F -0.574 -0.638 -2.656", "Si -1.735 -0.011 -1.726", "F -2.796 0.207 -2.954", "O -2.605 -1.050 -0.839", "Si -2.666 -1.681 0.680", "O -2.573 -0.494 1.803", "Si -1.689 0.711 2.473", "O -1.462 1.936 1.412", "Si -0.965 2.458 -0.055", "O -1.591 1.533 -1.264", "O -0.226 -0.341 -0.148", "P 1.137 -0.961 -0.055", "O 2.145 -0.352 -1.095", "O 1.158 -2.494 -0.313", "O 1.748 -0.841 1.373", "O -0.387 -3.490 -2.111", "O 3.096 2.060 -0.616", "O 2.401 1.552 2.027", "H -3.999 -2.299 0.808", "H -1.599 -2.676 0.883", "H -2.484 1.255 3.591", "H -0.393 0.191 2.943", "H 0.502 2.484 -0.129", "H -1.529 3.808 -0.249", "H 0.003 -4.273 -2.532", "H 2.461 0.592 -0.941", "H 0.541 -2.877 -1.031", "H 3.165 1.588 2.623", "H -0.466 -2.831 -2.821", "H 4.027 2.155 -0.874", "H 2.629 2.795 -1.046", "H 2.727 1.880 1.158", "H 2.003 0.106 1.681"], "intermediate 1": ["F -0.558 -0.700 -2.645", "Si -1.626 -0.062 -1.579", "F -2.731 0.156 -2.813", "O -2.603 -1.078 -0.737", "Si -2.721 -1.634 0.802", "O -2.610 -0.395 1.868", "Si -1.739 0.812 2.547", "O -1.420 1.989 1.459", "Si -0.973 2.504 -0.027", "O -1.579 1.533 -1.201", "O -0.279 -0.344 -0.254", "P 1.071 -1.015 -0.076", "O 2.123 -0.463 -1.089", "O 1.028 -2.547 -0.269", "O 1.569 -0.836 1.378", "O -0.086 -3.504 -2.349", "O 3.053 1.944 -0.695", "O 2.377 1.494 1.968", "H -4.066 -2.223 0.941", "H -1.670 -2.631 1.085", "H -2.570 1.408 3.611", "H -0.477 0.274 3.087", "H 0.496 2.566 -0.110", "H -1.570 3.838 -0.234", "H 0.527 -4.025 -2.893", "H 2.444 0.491 -0.972", "H 0.588 -2.939 -1.116", "H 3.153 1.484 2.550", "H -0.298 -2.717 -2.882", "H 3.979 2.043 -0.970", "H 2.569 2.663 -1.135", "H 2.705 1.805 1.092", "H 1.894 0.110 1.658"], "saddle 2": ["F 3.199 0.880 0.082", "Si 1.612 0.640 -0.127", "F 1.676 1.375 -1.656", "O 0.529 1.726 0.441", "Si -0.812 2.622 0.167", "O -2.061 1.843 0.896", "Si -2.334 0.750 2.092", "O -0.911 0.133 2.621", "Si 0.698 0.270 2.871", "O 1.567 -0.189 1.519", "O 1.209 -0.805 -0.847", "P 0.218 -2.012 -0.924", "O 0.045 -2.261 -2.467", "O -1.148 -1.537 -0.336", "O 0.728 -3.217 -0.224", "O -0.144 0.201 -3.475", "O -2.437 -0.008 -1.935", "O 2.485 -2.424 1.582", "H -1.108 2.725 -1.273", "H -0.616 3.943 0.793", "H -3.160 -0.347 1.560", "H -3.001 1.441 3.214", "H 1.047 1.653 3.238", "H 1.081 -0.703 3.909", "H 2.077 -1.261 1.568", "H -2.781 0.815 -1.554", "H -1.692 -0.896 -0.927", "H 0.545 0.706 -2.996", "H -0.053 0.434 -4.412", "H 1.900 -2.881 0.906", "H -1.723 0.253 -2.561", "H 3.396 -2.464 1.245", "H -0.029 -1.405 -2.990"], "intermediate 2": ["F 3.186 0.900 0.075", "Si 1.610 0.651 -0.163", "F 1.661 1.377 -1.682", "O 0.513 1.694 0.436", "Si -0.841 2.586 0.196", "O -2.063 1.810 0.967", "Si -2.322 0.708 2.158", "O -0.884 0.112 2.682", "Si 0.718 0.283 2.920", "O 1.580 -0.181 1.549", "O 1.238 -0.819 -0.826", "P 0.182 -1.978 -0.905", "O 0.019 -2.236 -2.447", "O -1.161 -1.410 -0.345", "O 0.617 -3.195 -0.182", "O -0.115 0.184 -3.542", "O -2.438 0.023 -2.045", "O 2.526 -2.492 1.612", "H -1.172 2.677 -1.237", "H -0.628 3.909 0.809", "H -3.131 -0.402 1.629", "H -2.992 1.386 3.285", "H 1.059 1.679 3.234", "H 1.143 -0.669 3.959", "H 2.045 -1.132 1.592", "H -2.805 0.863 -1.732", "H -1.696 -0.802 -0.975", "H 0.561 0.706 -3.067", "H 0.002 0.374 -4.486", "H 1.917 -2.915 0.954", "H -1.715 0.258 -2.670", "H 3.418 -2.560 1.235", "H -0.028 -1.389 -2.987"], "saddle 3": ["F 3.315 0.390 -0.200", "Si 1.751 0.469 -0.489", "F 1.831 1.198 -1.953", "O 0.898 1.541 0.339", "Si -0.289 2.680 0.417", "O -1.544 2.031 1.235", "Si -1.952 0.904 2.362", "O -0.639 0.007 2.754", "Si 0.987 -0.081 2.945", "O 1.733 -0.600 1.566", "O 1.111 -0.950 -0.959", "P -0.188 -1.847 -1.059", "O -0.472 -1.952 -2.597", "O -1.335 -1.042 -0.380", "O 0.023 -3.175 -0.446", "O -0.396 0.456 -3.678", "O -2.504 0.642 -1.895", "O 2.187 -3.146 1.215", "H -0.739 3.033 -0.942", "H 0.256 3.834 1.155", "H -2.992 0.022 1.809", "H -2.427 1.616 3.565", "H 1.509 1.261 3.264", "H 1.260 -1.068 4.008", "H 1.946 -1.585 1.480", "H -1.829 0.783 -2.597", "H -1.816 -0.329 -0.949", "H 0.425 0.877 -3.364", "H -0.414 0.582 -4.640", "H 1.405 -3.313 0.634", "H -2.690 1.517 -1.520", "H 2.037 -3.678 2.012", "H -0.448 -1.074 -3.094"], "the products' complex": ["F -0.755 2.988 0.292", "Si -0.715 1.604 1.066", "F -1.076 1.953 2.576", "O -1.788 0.587 0.496", "Si -2.537 -0.488 -0.509", "O -1.952 -0.280 -2.020", "Si -1.414 0.862 -3.075", "O -0.015 1.485 -2.501", "Si 1.613 1.623 -2.684", "O 2.373 0.239 -2.220", "O 0.934 -1.427 0.877", "P 1.795 -0.166 1.214", "O 0.809 1.078 1.004", "O 2.992 0.018 0.360", "O 2.123 -0.214 2.720", "O 0.218 -0.382 4.340", "O -0.990 -2.241 2.828", "O 0.910 -2.052 -1.583", "H -3.978 -0.187 -0.470", "H -2.219 -1.852 -0.061", "H -1.188 0.196 -4.372", "H -2.408 1.950 -3.159", "H 2.055 2.753 -1.843", "H 1.908 1.820 -4.117", "H -0.447 -2.043 2.037", "H 2.690 0.177 -1.276", "H 1.383 -1.294 -1.997", "H -0.287 0.447 4.356", "H 1.328 -0.258 3.412", "H -1.908 -2.101 2.551", "H -0.361 -1.042 3.869", "H 0.027 -2.060 -1.985", "H 0.879 -1.693 -0.126"], "saddle 4": ["F -2.124 0.689 2.350", "Si -0.967 0.877 1.177", "F -0.434 2.247 1.855", "O -2.011 0.997 -0.073", "Si -2.881 0.175 -1.184", "O -1.831 -0.467 -2.295", "Si -0.733 0.151 -3.373", "O -0.011 1.453 -2.692", "Si 0.555 2.201 -1.353", "O 0.502 1.135 -0.061", "O -0.010 -2.966 0.664", "P 0.741 -1.676 1.052", "O 1.508 -1.046 -0.095", "O 1.596 -2.091 2.263", "O -0.298 -0.606 1.552", "O 2.708 -0.269 3.556", "O -1.168 -3.127 -1.576", "O 2.829 1.769 1.804", "H -3.780 1.133 -1.850", "H -3.583 -0.963 -0.566", "H -1.431 0.602 -4.590", "H 0.252 -0.911 -3.636", "H 1.966 2.556 -1.575", "H -0.291 3.357 -1.018", "H -0.492 -3.004 -0.257", "H 1.071 0.146 -0.182", "H 2.064 -1.319 2.816", "H 2.750 0.527 2.956", "H 2.151 -0.005 4.306", "H -1.450 -2.238 -1.882", "H -1.984 -3.648 -1.510", "H 2.060 1.673 1.215", "H 2.727 2.648 2.202"]}, "run_times": ["search by a learned potential (OrbMol-v2) plus a model of solvation (33 atoms): 819 s on 32 vCPUs (Intel Xeon).", "convergence of saddles, with the descents to their ends, by B3LYP-D4 in C-PCM water, in PySCF, 8 runs (33 atoms): 1,002 to 2,330 s each on 16 vCPUs (AMD EPYC, Intel Xeon).", "relaxation of the lowest candidates by B3LYP-D4 in C-PCM water, in PySCF, 7 runs (24 to 33 atoms): 69 to 1,385 s each on 16 vCPUs (AMD EPYC, Intel Xeon).", "vibrations by B3LYP-D4 in C-PCM water, in PySCF, 19 runs (24 to 33 atoms): 701 to 1,073 s each on 32 vCPUs (AMD EPYC, Intel Xeon).", "def2-TZVPD single points in PySCF, in four functionals in SMD water, and in ωB97M-V also in C-PCM and a vacuum, 11 runs (33 atoms): 660 to 1,063 s each on 16 vCPUs (AMD EPYC, Intel Xeon).", "search by a learned potential (OrbMol-v2) plus a model of solvation, 4 runs (16 to 24 atoms): 50 to 485 s each on 16 vCPUs (AMD EPYC, Intel Xeon).", "relaxation of the lowest candidates by B3LYP-D4 in C-PCM water, in PySCF (16 atoms): 247 s on 8 vCPUs (AMD EPYC).", "vibrations by B3LYP-D4 in C-PCM water, in PySCF, 3 runs (16 to 17 atoms): 212 to 256 s each on 16 vCPUs (AMD EPYC).", "relaxation of the lowest candidates by B3LYP-D4 in C-PCM water, in PySCF, 3 runs (8 to 17 atoms): 66 to 276 s each on 4 vCPUs (AMD EPYC, Intel Xeon).", "def2-TZVPD single points in PySCF, in four functionals in SMD water, and in ωB97M-V also in C-PCM and a vacuum, 4 runs (8 to 17 atoms): 177 to 342 s each on 4 vCPUs (AMD EPYC, Intel Xeon).", "search by a learned potential (OrbMol-v2) plus a model of solvation (8 atoms): 161 s on 4 vCPUs (AMD EPYC).", "vibrations by B3LYP-D4 in C-PCM water, in PySCF (8 atoms): 79 s on 4 vCPUs (AMD EPYC).", "def2-TZVPD single points in PySCF, in four functionals in SMD water, and in ωB97M-V also in C-PCM and a vacuum (24 atoms): 824 s on 8 vCPUs (Intel Xeon)."]}